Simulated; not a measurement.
{"material": "amorphous SiO₂/largely crystalline HfO₂ with an oxide layer of 75% Zr and 25% Na", "family": "dipole layers between amorphous silica and largely crystalline hafnia", "design": {"dopant": "Zr", "codopant": "Na", "share": 25}, "added_cations_1e14_per_cm2": {"Na": 1.81, "Zr": 5.44}, "method": "Learned potentials made this structure. NEP89 quenched the two films, and PET-MAD relaxed them, and then, with every mass set to 25 u, melted the middle of the stack at 5000 K, held it at 3200 K for 4.5 ps, cooled it to 1400 K in 9 ps and then to 100 K, and relaxed it. r²SCAN at 500 eV (PAW, Γ point, dipole correction) then relaxed it for up to 12 steps, towards 0.12 eV/Å. Atoms tagged 0 stayed where the potentials put them, and those tagged 2 moved as one body. The undoped stacks' and crystalline oxides' values were calculated beforehand in the DFT code, with the same PAW files. A threshold shift is the vacuum step of a blank, which is the same stack with a layer of HfO₂, less this stack's.", "check_against_measurements": "This method missed its check: for six elements, differences between mean shifts were 0.32 V off, where 0.25 was allowed and predicting no change gives 0.44. That supports a large change's direction, and not its size. The other quantities are unchecked. No measured shift was compared for Na. No measured shift was compared for Zr.", "limits": "There is no silicon channel, gate metal or fixed charge, and the layer was put at the interface by hand. The potentials have no explicit long-range electrostatics. PET-MAD's energies favour large dipoles more than r²SCAN's do, so it probably exaggerates differences between layers. The slab's free faces can set its gap. The melt's height is fixed by an assumed volume for each oxide, which the added thickness mostly repeats.", "note": "This is one small glass. Its step scatters from glass to glass by 0.6 to 1.2 V, depending on the layer, so only the mean of many is a prediction. A state's shares are as the DFT code divides it among the atoms, and another division would give other shares.", "zero_of_the_shifts": "The blank only adds HfO₂ to HfO₂, which should shift nothing, yet its vacuum step lies 0.26 ± 0.05 V from that of the stack with no layer, for an unknown cause. So the zero of these shifts is unsure by about that much, and those from the blank were mostly more negative than the measured ones.", "threshold_shift_of_all_cells_V": {"mean": -0.462, "standard_error": 0.076, "cells": 128, "mean_from_the_stack_with_no_layer": -0.198}, "r2SCAN": {"vacuum_step_hafnia_less_silica_eV": -1.402, "slab_gap_eV": 4.329, "highest_filled_state_shares": {"O": 0.95, "Si": 0.0, "Hf": 0.04, "Na": 0.0, "Zr": 0.0}, "lowest_empty_state_shares": {"O": 0.36, "Si": 0.01, "Hf": 0.27, "Na": 0.0, "Zr": 0.36}, "threshold_shift_V": 0.013, "largest_force_left_eV_per_angstrom": 0.374, "dopants": {"Na": {"effective_coordination_number": 4.74, "oxygen_bond_angstrom": 2.561, "share_of_its_oxygens_on_Si": 0.33, "share_of_its_oxygens_on_Hf": 0.92}, "Zr": {"effective_coordination_number": 4.8, "oxygen_bond_angstrom": 2.049, "share_of_its_oxygens_on_Si": 0.2, "share_of_its_oxygens_on_Hf": 0.72}}, "Si_O_Si_bridges": 43, "oxygens_on_one_Si": 10, "O_O_bonds": 0}, "structure_from_the_learned_potentials": {"cell_angstrom": [10.5, 10.5, 29.0], "elements": "O O O Si O O Si Si O O O O O O Si O O Si Si O O O Si O O Si Si Si Si O O O Si Si O O O O O O O O O Si O Si O O O O O O Si Si Si O Si O Si O Si O O Si O Si Si O O O O O O O Hf O O O Hf O O O Hf O O O O Hf Hf Hf O Hf Hf Hf O Hf Hf O Hf O Hf Hf O O O Hf Hf O O O O O Hf O O O Hf O O O Hf Hf O Hf O Hf Hf O O O O O O O O O Hf O O O O O O O O Na O O O O O Zr Zr Na O Zr O Zr O O O O Zr O Zr", "tags": "001010111011001110000110000011110101011110001100110011000111111100001100212122211211121222112121112111212212211112122212222121111112221122221212111111111111111111111", "positions_angstrom": [[1.993, 1.491, 8.885], [4.124, 2.274, 7.488], [1.363, 10.353, 11.638], [9.264, 4.665, 5.964], [8.799, 9.228, 10.234], [5.684, 2.677, 5.457], [4.521, 10.033, 9.516], [3.659, 3.999, 11.25], [7.847, 1.104, 10.061], [8.797, 4.752, 7.518], [7.333, 8.227, 12.099], [0.918, 6.078, 10.176], [2.145, 7.383, 7.948], [10.11, 0.345, 8.64], [6.323, 5.302, 10.546], [9.85, 8.45, 12.576], [3.367, 3.652, 9.711], [0.971, 0.713, 7.877], [4.201, 2.12, 5.882], [4.209, 0.537, 5.52], [8.827, 8.846, 5.973], [0.678, 9.883, 14.434], [8.649, 10.456, 9.213], [0.707, 1.694, 6.595], [6.186, 9.282, 5.953], [2.077, 8.446, 6.715], [9.853, 7.606, 6.283], [4.667, 9.713, 6.341], [4.513, 1.271, 11.726], [4.877, 8.097, 12.56], [5.833, 6.814, 10.391], [6.585, 4.631, 9.088], [0.854, 7.152, 8.913], [8.765, 3.992, 11.29], [7.365, 2.613, 7.587], [3.62, 2.587, 12.098], [4.688, 10.034, 7.929], [3.199, 9.279, 9.981], [2.148, 7.762, 11.815], [0.774, 8.553, 9.76], [3.91, 7.825, 15.406], [10.065, 7.369, 7.909], [2.804, 2.816, 5.309], [7.881, 3.848, 8.505], [4.447, 1.048, 10.123], [7.587, 1.301, 11.651], [1.689, 9.894, 7.32], [1.978, 3.761, 7.586], [10.077, 4.23, 12.154], [5.19, 4.492, 11.363], [3.549, 8.567, 6.04], [7.71, 10.076, 7.977], [4.573, 6.927, 16.579], [1.512, 6.248, 11.768], [2.926, 2.761, 8.455], [8.186, 3.61, 5.29], [1.425, 3.113, 6.201], [5.764, 9.359, 10.309], [8.635, 9.129, 11.835], [8.392, 0.14, 12.431], [5.915, 8.115, 11.345], [8.083, 2.753, 12.09], [3.805, 0.118, 12.627], [1.85, 9.042, 10.833], [9.304, 6.249, 5.547], [7.235, 2.443, 5.965], [7.643, 9.903, 6.366], [7.726, 0.898, 5.674], [8.906, 3.559, 9.734], [2.632, 5.061, 11.871], [0.268, 4.088, 5.63], [0.856, 7.983, 5.732], [8.368, 4.806, 23.657], [9.696, 8.422, 20.123], [1.824, 3.054, 23.281], [6.019, 3.497, 18.923], [8.365, 1.307, 23.653], [0.352, 10.055, 21.896], [9.738, 8.304, 22.182], [7.069, 0.914, 19.872], [5.834, 2.389, 15.631], [0.35, 3.056, 21.894], [2.581, 6.118, 19.446], [2.068, 1.447, 19.642], [0.01, 4.745, 15.705], [3.075, 10.062, 21.698], [4.382, 8.697, 20.046], [1.824, 10.055, 23.283], [1.824, 6.553, 23.277], [7.075, 6.554, 23.285], [3.158, 0.175, 15.06], [0.574, 2.445, 18.847], [4.49, 8.306, 22.179], [2.635, 9.904, 19.59], [3.118, 8.307, 23.649], [5.585, 10.129, 19.186], [7.795, 2.675, 19.34], [8.661, 10.026, 15.573], [7.071, 3.054, 23.282], [9.246, 9.555, 17.792], [7.534, 1.182, 15.768], [7.873, 8.319, 16.641], [0.675, 1.306, 23.709], [4.133, 4.874, 20.076], [3.118, 4.804, 23.648], [9.738, 1.305, 22.182], [4.491, 9.236, 14.112], [5.927, 8.308, 23.71], [5.6, 3.054, 21.891], [4.489, 1.168, 20.108], [7.095, 8.836, 19.15], [9.654, 1.374, 19.959], [3.702, 2.954, 19.475], [3.077, 6.556, 21.693], [9.501, 3.928, 19.021], [5.603, 6.556, 21.895], [4.486, 1.304, 22.182], [0.677, 4.807, 23.707], [3.587, 6.736, 17.881], [8.326, 10.055, 21.698], [7.073, 10.055, 23.282], [9.736, 4.805, 22.182], [8.368, 8.305, 23.655], [5.805, 3.895, 16.918], [0.677, 8.302, 23.708], [0.232, 8.002, 18.399], [8.604, 10.032, 19.628], [8.78, 2.375, 14.769], [8.633, 7.294, 15.125], [1.167, 9.854, 18.164], [3.99, 2.664, 17.451], [8.325, 6.555, 21.699], [0.353, 6.554, 21.888], [5.926, 4.805, 23.706], [5.869, 10.32, 14.909], [1.826, 7.997, 19.742], [4.489, 4.804, 22.177], [5.924, 1.304, 23.708], [3.071, 3.05, 21.694], [3.117, 1.306, 23.657], [3.835, 10.246, 17.988], [8.322, 3.058, 21.697], [6.225, 0.208, 17.31], [5.604, 10.056, 21.889], [6.052, 1.291, 12.145], [6.882, 6.74, 19.787], [6.034, 7.562, 16.892], [1.974, 3.985, 18.981], [8.098, 2.02, 17.516], [0.524, 1.746, 17.034], [4.699, 5.34, 16.141], [10.157, 3.571, 14.086], [9.451, 5.172, 17.351], [2.296, 4.835, 16.365], [7.727, 5.243, 11.358], [0.171, 10.332, 16.391], [7.583, 4.727, 16.89], [1.852, 0.622, 13.409], [8.849, 7.01, 17.874], [1.186, 2.388, 13.921], [0.798, 6.07, 18.303], [0.758, 6.22, 13.241], [10.397, 7.744, 14.32], [0.453, 8.179, 16.302], [4.481, 0.889, 16.43]]}, "structure_after_r2SCAN": {"cell_angstrom": [10.5, 10.5, 29.0], "elements": "O O O Si O O Si Si O O O O O O Si O O Si Si O O O Si O O Si Si Si Si O O O Si Si O O O O O O O O O Si O Si O O O O O O Si Si Si O Si O Si O Si O O Si O Si Si O O O O O O O Hf O O O Hf O O O Hf O O O O Hf Hf Hf O Hf Hf Hf O Hf Hf O Hf O Hf Hf O O O Hf Hf O O O O O Hf O O O Hf O O O Hf Hf O Hf O Hf Hf O O O O O O O O O Hf O O O O O O O O Na O O O O O Zr Zr Na O Zr O Zr O O O O Zr O Zr", "tags": "001010111011001110000110000011110101011110001100110011000111111100001100212122211211121222112121112111212212211112122212222121111112221122221212111111111111111111111", "positions_angstrom": [[1.993, 1.491, 8.885], [4.124, 2.274, 7.488], [1.661, 10.256, 11.667], [9.264, 4.665, 5.964], [8.83, 9.189, 10.233], [5.684, 2.677, 5.457], [4.626, 9.95, 9.521], [3.66, 3.906, 11.27], [7.942, 1.084, 10.092], [8.797, 4.752, 7.518], [7.411, 8.072, 12.074], [0.868, 6.035, 10.125], [2.145, 7.383, 7.948], [10.11, 0.345, 8.64], [6.348, 5.159, 10.612], [9.947, 8.445, 12.548], [3.427, 3.595, 9.716], [0.971, 0.713, 7.877], [4.201, 2.12, 5.882], [4.209, 0.537, 5.52], [8.827, 8.846, 5.973], [1.124, 9.716, 14.37], [8.668, 10.417, 9.213], [0.707, 1.694, 6.595], [6.186, 9.282, 5.953], [2.077, 8.446, 6.715], [9.853, 7.606, 6.283], [4.667, 9.713, 6.341], [4.747, 1.255, 11.733], [4.909, 7.914, 12.405], [6.003, 6.686, 10.319], [6.559, 4.487, 9.153], [0.854, 7.152, 8.913], [8.963, 3.947, 11.235], [7.365, 2.613, 7.587], [3.695, 2.468, 12.082], [4.688, 10.034, 7.929], [3.342, 9.136, 9.99], [2.192, 7.573, 11.742], [0.841, 8.55, 9.773], [4.558, 7.39, 15.386], [10.065, 7.369, 7.909], [2.804, 2.816, 5.309], [7.881, 3.848, 8.505], [4.605, 0.951, 10.154], [7.778, 1.302, 11.683], [1.689, 9.894, 7.32], [1.978, 3.761, 7.586], [10.306, 4.361, 11.982], [5.153, 4.483, 11.439], [3.549, 8.567, 6.04], [7.71, 10.076, 7.977], [5.193, 6.448, 16.549], [1.444, 6.095, 11.741], [2.926, 2.761, 8.455], [8.186, 3.61, 5.29], [1.425, 3.113, 6.201], [5.903, 9.253, 10.247], [8.68, 9.035, 11.834], [8.298, 0.009, 12.481], [6.02, 7.988, 11.259], [8.662, 2.588, 12.117], [4.222, 0.069, 12.704], [1.985, 8.907, 10.834], [9.304, 6.249, 5.547], [7.235, 2.443, 5.965], [7.643, 9.903, 6.366], [7.726, 0.898, 5.674], [8.964, 3.533, 9.679], [2.561, 4.899, 11.854], [0.268, 4.088, 5.63], [0.856, 7.983, 5.732], [9.051, 4.286, 23.581], [10.42, 7.959, 20.036], [2.507, 2.533, 23.205], [6.452, 2.709, 18.906], [9.049, 0.787, 23.576], [1.036, 9.534, 21.82], [10.422, 7.784, 22.106], [7.752, 0.438, 19.736], [6.435, 1.889, 15.674], [1.034, 2.536, 21.818], [3.218, 5.571, 19.394], [2.725, 0.916, 19.568], [0.222, 4.377, 15.614], [3.759, 9.541, 21.622], [5.093, 8.173, 19.961], [2.508, 9.534, 23.207], [2.508, 6.033, 23.201], [7.759, 6.034, 23.209], [3.546, -0.175, 15.14], [1.25, 2.006, 18.855], [5.174, 7.786, 22.103], [3.328, 9.388, 19.522], [3.802, 7.786, 23.573], [6.291, 9.625, 19.108], [8.409, 2.238, 19.106], [9.286, 9.562, 15.476], [7.755, 2.534, 23.206], [9.943, 9.164, 17.741], [8.143, 0.702, 15.64], [8.295, 8.064, 16.8], [1.359, 0.785, 23.633], [4.84, 4.396, 19.98], [3.802, 4.284, 23.571], [10.422, 0.784, 22.106], [4.75, 8.898, 14.089], [6.611, 7.788, 23.633], [6.284, 2.533, 21.815], [5.118, 0.594, 20.047], [7.822, 8.35, 19.066], [10.334, 0.891, 19.895], [4.365, 2.424, 19.454], [3.76, 6.036, 21.617], [10.19, 3.444, 19.06], [6.286, 6.036, 21.819], [5.169, 0.784, 22.106], [1.361, 4.287, 23.631], [4.09, 6.155, 17.731], [9.01, 9.535, 21.622], [7.757, 9.534, 23.205], [10.42, 4.285, 22.106], [9.052, 7.784, 23.579], [6.247, 3.38, 16.947], [1.361, 7.782, 23.632], [0.88, 7.529, 18.275], [9.32, 9.587, 19.584], [9.166, 2.074, 14.684], [8.835, 6.996, 15.187], [1.911, 9.335, 18.039], [4.529, 2.18, 17.378], [9.008, 6.034, 21.623], [1.036, 6.034, 21.811], [6.61, 4.284, 23.63], [6.23, 9.888, 14.769], [2.495, 7.48, 19.632], [5.173, 4.284, 22.101], [6.608, 0.784, 23.632], [3.755, 2.53, 21.618], [3.801, 0.786, 23.581], [4.547, 9.749, 17.927], [9.006, 2.538, 21.621], [6.962, -0.518, 17.142], [6.288, 9.535, 21.813], [6.259, 1.665, 12.078], [7.323, 6.226, 19.575], [6.567, 7.05, 17.106], [2.607, 3.529, 19.102], [8.795, 1.411, 17.391], [1.188, 1.346, 17.027], [5.408, 4.906, 16.013], [10.372, 3.389, 13.894], [9.971, 4.75, 17.429], [2.534, 5.228, 15.963], [7.728, 4.983, 11.451], [0.86, 9.96, 16.392], [8.066, 4.055, 17.564], [2.227, 0.514, 13.385], [9.444, 6.612, 17.812], [1.437, 2.274, 13.754], [1.383, 5.565, 18.154], [0.825, 6.169, 13.281], [10.466, 7.678, 14.331], [0.999, 7.778, 16.148], [5.054, 0.395, 16.37]]}, "run_times": ["melt and quench of 2 cells with the learned potential PET-MAD, 64 runs (165 atoms): 2,110 to 6,546 s each on 4 vCPUs (AMD EPYC, Intel Xeon).", "r²SCAN relaxation, 128 runs (165 atoms): 109 to 1,124 s each on 16 vCPUs (AMD EPYC, Intel Xeon).", "HSE06 single point, 4 runs (165 atoms): 453 to 757 s each on 16 vCPUs (AMD EPYC)."]}